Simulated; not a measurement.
{"formula": "Ta2O5", "space_group": "C2/c", "property": "point defect", "of": {"defect": "interstitial Cl"}, "method": {"name": "r²SCAN supercell at one k-point, searched from several starting structures in PBEsol, corrected for its size, and set against HSE06's band edges, with the energies of the states that are stable or nearly so from a larger supercell of 168 atoms", "program": "VASP 6.6.1, with our DFT code for the band edges and the permittivity, and pydefect 0.10.1 for the correction", "known_error": "This sort of defect wasn't checked systematically, but donors' levels deeper than 0.1 eV were 0.4 eV from measured ones on average, and anion vacancies' 0.6 eV; formation energies were 0.5 eV off for Schottky and Frenkel pairs, nearly all in halides, and a like calculation of neutral oxygen vacancies was 0.8 eV off; those tests had no larger supercell."}, "notes": ["Charges from +5 to −1 were calculated, in a supercell of 70 atoms whose images lie 9.7 Å apart. There, at one mean-value k-point, away from Γ, VASP relaxed 51 defect structures with PBEsol, and then, with r²SCAN, the best at each charge that the defect held. A relaxation stops, often at its first step in the second functional, once it is predicted to gain under 4 meV more in the first or 8 meV in the second, and that gain is counted. One that runs out of steps may have up to 50 meV left. The size correction (after Kumagai and Oba) uses a static permittivity of 20 to 47 by axis.", "Cl₂ is taken as no richer than at 1000 K and 1 bar, and all else is at 0 K.", "Only its likeliest places were calculated, so a lower one may have been missed. Only the nearest neighbours are listed, so longer bonds may be left out. In such a compound of Ta, HSE06's gap may be too wide as well as too narrow, and the levels' depths err with it. The edges' error also passes into the formation energies of charged states, and of those with a shallow or localised carrier.", "The remaining notes are on the crystal's structure and ground state.", "In a wide-gap oxide of Ti, V, Nb, Ta, Mo or W, the gap in r²SCAN is typically 0 to 15% below the measured edge of absorption, by our tests."], "caution": "Some of these results are doubtful; see the notes after them.", "structure": {"cell": {"a": 12.82, "b": 4.867, "c": 5.534, "beta": 103.83}, "sites": [["Ta", "8f", 0.1403, 0.2463, 0.2653], ["O", "4e", 0, 0.1032, 0.25], ["O", "8f", 0.1103, 0.4452, 0.975], ["O", "8f", 0.2049, 0.0707, 0.6276]], "relaxed_in": "r²SCAN", "starting_structure": "a calculated one from the Open Quantum Materials Database"}, "values": {"host_band_gap_eV": 4.69, "stable_charges": [1, -1], "further_charges_may_be_stable": true, "transition_levels": [{"charges": "+1/-1", "above_valence_band_eV": 2.72, "below_conduction_band_eV": 1.97}], "formation_energy_with_fermi_level_at_valence_band_top_eV": {"+1": 2.16, "0": 5.43, "-1": 7.6}, "formation_energy_with_fermi_level_in_mid_gap_eV": 4.51, "growth_for_these_energies": {"favours_the_defect": "most", "chemical_potentials_from_elements_at_0_K_eV": {"Cl": -1.2}, "in_equilibrium_with": ["Cl₂ gas at 1000 K and 1 bar"]}}, "ground_state": {"method": "r²SCAN", "program": "our DFT code", "energy_above_hull_meV_per_atom": 0, "magnetic_order": "none"}, "notes_on_the_results": {"notes": ["Aligned by the mean electrostatic potential, HSE06's valence-band top lies 0.72 eV below r²SCAN's, and its conduction-band bottom 0.33 eV above r²SCAN's, whose gap is 3.64 eV with the supercell's settings. These values leave out spin–orbit coupling, which narrows the ground state's gap by 0.04 eV. Unless it is said below, a deep level stays put while those edges move, so its depth changes by that edge's shift.", "With r²SCAN, VASP also relaxed the states that are stable or nearly so in a larger supercell, of 168 atoms whose images lie 12.8 Å apart, and corrected them likewise. That changed their energies by +0.69 eV at +5, +0.37 eV at +4, +0.14 eV at +3, +0.03 eV at +2, 0.00 eV at +1, −0.02 eV at 0 and +0.14 eV at −1. The results include those changes, while the structures and any other state's energy are the first cell's. Counting from the valence-band top, the first cell alone gave (+5/+3) at 1.29 eV; (+3/+1) at 1.33 eV; (+1/−1) at 2.65 eV. Not all of that is settled. A still larger cell might move (+5/+3) by up to as much again, either way.", "The level (+1/−1) takes more than one electron at once (negative U), and there the charge 0 lies 0.55 eV higher.", "At a charge of −1, it has 9 O at 2.46 to 2.98 Å and 3 Ta at 2.48 to 2.89 Å, and one O atom has moved 1.3 Å away from it. At a charge of +1, it has 2 O at 1.80 to 1.91 Å. At a charge of +3, it has 2 O at 1.62 to 1.67 Å. At a charge of +5, it has 3 O at 1.52 to 1.58 Å.", "From its element at 0 K, whatever else that would form, it costs 1.20 eV less.", "At a charge of +5 the correction for the cell's size is 2.3 eV. It takes the charge as a point, and hasn't been tested here at so high a charge, so what rests on that state is less sure than usual. The search stops at a charge of +5, though the defect has more electrons to lose. So a level may be missing, and the formation energy too high where the Fermi level is low.", "At a charge of +3, but for the move of the valence-band top to HSE06's, holes are bound hardly more deeply than in the perfect crystal, if at all, and may lie on the host. So that charge isn't counted. Whether a charge more positive than +1 is stable isn't known, since that turns on an energy that this method can't give.", "These numbers aren't settled, and are only for information. With the Fermi level at the valence-band top, the formation energy came out at −2.38 eV at a charge of +5, −0.85 eV at +4, −0.35 eV at +3 and 1.20 eV at +2. Counted from the valence-band top, the runs put the level (+5/+3) at 1.02 eV and the level (+3/+1) at 1.25 eV.", "This defect has no settled list of stable charges in HSE06 or DD-RSH-CAM, so the functionals aren't compared on those, or on whether it has donor or acceptor levels. The one level that can be compared is (+1/−1): r²SCAN, HSE06 and DD-RSH-CAM put it 58%, 59% and 61% of the way up their gaps, and differ by 3% of the gap. Levels that aren't settled in HSE06 or DD-RSH-CAM are left out of this comparison, and the functionals may differ more on those. These results aren't independent: each hybrid starts from r²SCAN's structures and spins and tries no other charge, and r²SCAN takes HSE06's band edges.", "Across a series of dopants between the atoms in this crystal, r²SCAN, HSE06 and DD-RSH-CAM mostly agree on the trend of the levels that all three give as values. Among 7 dopants, 13 pairs of those levels have the same charges and lie at least 5% of the gap apart in some functional, and all three put 11 of these pairs in the same order. That leaves out any level that one of them doesn't settle, on which they may agree less. On whether a dopant can turn positive, negative, both or neither anywhere in the gap, they agree for 6 of the 6 whose stable charges all three give."]}, "run_times": {"this_property": ["Our DFT code, r²SCAN single point (14 atoms, 60 k-points): 4 s on 4 vCPUs (AMD EPYC).", "Our DFT code, HSE06 single point with band energies (14 atoms, 36 k-points, bands at 7 k-points): 61 s on 16 vCPUs (AMD EPYC).", "Our DFT code, r²SCAN single point with band energies (14 atoms, 120 k-points, bands at 4 k-points): 8 s on 4 vCPUs (AMD EPYC).", "Our DFT code, r²SCAN DFPT Γ-point phonons, permittivity and Born charges with their ground state (14 atoms, 60 k-points, further k-points of its own for the field's response): 23 s on 16 vCPUs (AMD EPYC).", "pydefect, finite-size charge corrections, 61 runs: 2 to 4 s each on 4 vCPUs, summing to 2.8 min.", "Its runs, timed or not, include those on the perfect crystal, and any on an element, but not those behind its hull of competing phases."]}}